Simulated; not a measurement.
{"formula": "ZnGa2Se4", "space_group": "I-4", "property": "point defect", "of": {"defect": "interstitial H"}, "method": {"name": "r²SCAN supercell at one k-point, searched from several starting structures in PBEsol, corrected for its size, and set against HSE06's band edges", "program": "VASP 6.6.1, with our DFT code for the band edges and the permittivity, and pydefect 0.10.1 for the correction", "known_error": "Hydrogen's levels were 0.07 eV from measured ones on average in eight semiconductors; formation energies were 0.5 eV off for Schottky and Frenkel pairs, nearly all in halides, and a like calculation of neutral oxygen vacancies was 0.8 eV off."}, "notes": ["Charges from +1 to −1 were calculated, in a supercell of 56 atoms whose images lie 11.1 Å apart. There, at one mean-value k-point, away from Γ, VASP relaxed nine defect structures with PBEsol, and then, with r²SCAN, the best at each charge that the defect held. A relaxation stops, often at its first step in the second functional, once it is predicted to gain under 4 meV more in the first or 8 meV in the second, and that gain is counted. One that runs out of steps may have up to 50 meV left. The size correction (after Kumagai and Oba) uses a static permittivity of 9.6 to 10.1 by axis.", "H₂ is taken as no richer than at 1000 K and 1 bar, and all else is at 0 K.", "Only its likeliest places were calculated, so a lower one may have been missed. Only the nearest neighbours are listed, so longer bonds may be left out. HSE06 often makes so wide a gap too narrow, by a few tenths of an eV or, in the widest, by over 2 eV, so levels may lie further from one edge or both than is given, and one just inside the true gap may be missed. The edges' error also passes into the formation energies of charged states, and of those with a shallow or localised carrier.", "The remaining notes are on the crystal's structure and ground state.", "The gap in r²SCAN is typically 20 to 30% too narrow, by our tests."], "values": {"host_band_gap_eV": 2.52, "stable_charges": [1, -1], "transition_levels": [{"charges": "+1/-1", "above_valence_band_eV": 1.86, "below_conduction_band_eV": 0.66}], "formation_energy_with_fermi_level_at_valence_band_top_eV": {"+1": 0.23, "-1": 3.94}, "formation_energy_with_fermi_level_in_mid_gap_eV": 1.49, "growth_for_these_energies": {"favours_the_defect": "most", "chemical_potentials_from_elements_at_0_K_eV": {"H": -0.71}, "in_equilibrium_with": ["H₂ gas at 1000 K and 1 bar"]}}, "structure": {"cell": {"a": 5.569, "c": 10.929}, "sites": [["Zn", "2a", 0, 0, 0], ["Ga", "2b", 0, 0, 0.5], ["Ga", "2c", 0, 0.5, 0.25], ["Se", "8g", 0.2362, 0.257, 0.6322]], "relaxed_in": "r²SCAN", "starting_structure": "a calculated one from the Materials Project"}, "ground_state": {"method": "r²SCAN", "program": "our DFT code", "energy_above_hull_meV_per_atom": 0, "magnetic_order": "none"}, "notes_on_the_results": {"notes": ["Aligned by the mean electrostatic potential, HSE06's valence-band top lies 0.28 eV below r²SCAN's, and its conduction-band bottom 0.21 eV above r²SCAN's, whose gap is 2.02 eV with the supercell's settings. Unless it is said below, a deep level stays put while those edges move, so its depth changes by that edge's shift.", "The level (+1/−1) takes more than one electron at once (negative U), and there the charge 0 lies 0.64 eV higher by a hydrogen-like estimate.", "At a charge of +1, it has 1 Se at 1.50 Å. At a charge of −1, it has 2 Ga at 1.70 to 1.87 Å."]}, "run_times": {"this_property": ["Our DFT code, r²SCAN single point (7 atoms, 4×4×4 k-mesh): 7 s on 4 vCPUs (AMD EPYC).", "Our DFT code, HSE06 single point with band energies (7 atoms, 4×4×4 k-mesh, bands at 2 k-points): 37 s on 16 vCPUs (AMD EPYC).", "Our DFT code, r²SCAN single point with band energies (7 atoms, 128 k-points, bands at 4 k-points): 13 s on 4 vCPUs (AMD EPYC).", "Our DFT code, r²SCAN DFPT Γ-point phonons, permittivity and Born charges with their ground state (7 atoms, 5×5×5 k-mesh, further k-points of its own for the field's response): 41 s on 16 vCPUs (AMD EPYC).", "pydefect, finite-size charge corrections, 13 runs: 2 to 3 s each on 4 vCPUs (AMD EPYC), summing to 30 s.", "Its runs, timed or not, include those on the perfect crystal, and any on an element, but not those behind its hull of competing phases."]}}